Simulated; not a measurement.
{"formula": "Sc4Ru7Ge6", "space_group": "Im-3m", "property": "electron–phonon coupling and superconductivity", "method": {"name": "Harmonic phonons and their coupling to the electrons by linear response in r²SCAN, without spin–orbit coupling, and then the isotropic Eliashberg equations, with an assumed μ* of 0.13, the conventional value (arXiv:cond-mat/9604124), which we take at the phonons' root mean square energy", "program": "dft", "known_error": "In our tests on 39 superconductors it gave 0.3 to 5.5 times the measured transition temperature, and typically 1.3 times, on 20 its λ was typically 1.5 times the value inferred from experiment, and a few metals that hardly superconduct, or don't, got transitions of up to 12 K."}, "notes": ["The mesh of phonons stands for a supercell 14 Å wide. The electrons' smearing of 0.4 eV, with which the phonons were calculated, can hide a weak charge-density wave. For the sums over the Fermi surface, the phonons and their coupling were interpolated onto a much denser mesh.", "A transition temperature of zero means that none was found down to 0.1 K.", "Our own script gets the gap at 0 K, which is Δ and not 2Δ, from the isotropic transition by Mitrović's fit, the coherence length from that gap, and the penetration depth from λ and the plasma energy, as means over directions for a crystal without defects."], "caution": "Some of these results are doubtful; see the notes after them.", "values": {"electron_phonon_coupling_lambda": 0.37, "lambda_by_the_element_that_moves": {"Sc": 0.09, "Ru": 0.17, "Ge": 0.11}, "three_lowest_branches_share_of_lambda_percent": 9, "most_strongly_coupled_share_of_the_zone_that_gives_half_of_lambda_percent": 44, "superconducting_temperature_K": 0.17, "superconducting_temperature_at_other_mu_star_K": {"0.10": 0.47, "0.16": 0}, "superconducting_temperature_anisotropic_K": 0.16, "superconducting_temperature_by_mcmillans_formula_K": 0.19, "superconducting_temperature_by_allen_and_dynes_formula_K": 0.19, "superconducting_gap_meV": 0.025, "london_penetration_depth_nm": 100, "coherence_length_nm": 1400, "sommerfeld_coefficient_with_phonon_enhancement_mJ_per_K2_per_mol_of_formula_units": 29, "states_of_both_spins_at_fermi_level_per_eV_per_atom": 0.54, "plasma_energy_eV": 2.2, "root_mean_square_fermi_speed_1e6_m_per_s": 0.23, "coupling_weighted_logarithmic_mean_phonon_energy_meV": 17, "coupling_weighted_root_mean_square_phonon_energy_meV": 19, "lambda_times_mean_square_phonon_energy_meV2": 130, "phonon_energy_below_which_half_of_lambda_lies_meV": 17, "highest_phonon_energy_meV": 37}, "structure": {"cell": {"a": 8.11}, "sites": [["Sc", "8c", 0.25, 0.25, 0.25], ["Ru", "2a", 0, 0, 0], ["Ru", "12d", 0.25, 0, 0.5], ["Ge", "12e", 0.3104, 0, 0]], "relaxed_in": "r²SCAN", "starting_structure": "a calculated one from the Materials Project"}, "ground_state": {"method": "r²SCAN", "program": "dft", "energy_above_hull_meV_per_atom": 12, "magnetic_order": "none"}, "notes_on_the_results": {"notes": ["The density of states is averaged over much less than 0.1 eV, and a mean over that range differs from it.", "The anisotropic transition temperature is from equations that let the gap vary over the Fermi surface, and follow the density of states away from the Fermi level. At a quarter of that temperature, the middle 90% of the states at the Fermi level have gaps of 0.009 to 0.030 meV, a spread of 91% of their mean. With a transition under 1 K, that spread is unsure, and isn't among the values.", "With an eighth of the points on the mesh for the Fermi surface, λ comes out within 1%, and the transition within 0.1 K. The full mesh's density of states is within 3% of the converged one. The phonons' own mesh wasn't refined."]}, "run_times": {"this_property": ["r²SCAN single point, 2 runs (17 atoms): 5 s (32 k-points) and 7 s (7×7×7 k-mesh) on 4 vCPUs (AMD EPYC).", "r²SCAN relaxation (17 atoms, 6×6×6 k-mesh, 2 steps): 7 s on 16 vCPUs (AMD EPYC).", "r²SCAN DFPT electron–phonon coupling with its ground state, Boltzmann resistivity and Eliashberg equations (17 atoms, 4×4×4 k-mesh, 2×2×2 q-mesh, 12×12×12 fine k- and q-mesh): 17 min on 60 vCPUs (Intel Xeon).", "Together these used 17 vCPU-hours."]}}